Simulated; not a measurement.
{"formula": "Tl2SrCuCl5", "space_group": "Cmc2_1", "property": "Bader charges", "method": {"name": "r²SCAN+rVV10, with Bader's analysis of the density", "program": "our DFT code", "known_error": "In our tests on over 100 crystals, our DFT code's and VASP's mean charges of an element differed by 0.01 e in the median, and by about 0.3 e at most, in perchlorates, where our DFT code's match a calculation with all the electrons."}, "notes": ["Sites are numbered by element in the order of the structure's list, and are given only where an element's atoms differ by 0.05 e or more.", "A Bader charge is not an oxidation state: in a salt it's usually smaller, and in an alloy it also counts how the atoms share the space.", "Our own script averages the atoms' charges, and gives any maximum of the density on a bond between two like atoms of a non-metal or metalloid to those atoms.", "The values leave out spin–orbit coupling.", "The remaining notes are on the crystal's structure and ground state.", "r²SCAN binds monovalent Cu in halides too weakly against divalent Cu and the metal, by 0.3 to 0.5 eV for each Cu atom in our tests against measurement. So it makes the real CuCl, CuBr and CuI unstable, and halides with less Cu too stable.", "r²SCAN+rVV10 puts Cu's and Ag's filled d levels too high, so such a compound's gap is typically 1 to 2 eV too narrow, and can close.", "With spin–orbit coupling a gap in r²SCAN+rVV10 is usually too narrow, so it needn't be nearer the real one than the gap without."], "structure": {"cell": {"a": 4.189, "b": 17.932, "c": 13.051}, "sites": [["Tl", "4a", 0, 0.1077, 0], ["Tl", "4a", 0, 0.1244, 0.3439], ["Sr", "4a", 0, 0.1883, 0.6552], ["Cu", "4a", 0, 0.4525, 0.2736], ["Cl", "4a", 0, 0.0283, 0.6898], ["Cl", "4a", 0, 0.2942, 0.0089], ["Cl", "4a", 0, 0.32, 0.3078], ["Cl", "4a", 0, 0.3469, 0.6698], ["Cl", "4a", 0, 0.4897, 0.9287]], "relaxed_in": "r²SCAN+rVV10", "starting_structure": "a calculated one from the Alexandria database"}, "values": {"mean_charges_e": {"Tl": 0.75, "Sr": 1.61, "Cu": 0.62, "Cl": -0.74}, "charges_of_unlike_sites_e": {"Cl1": -0.71, "Cl2": -0.79, "Cl3": -0.77, "Cl4": -0.75, "Cl5": -0.68}, "mean_basin_volumes_Å3": {"Tl": 29.5, "Sr": 18.5, "Cu": 14.9, "Cl": 30.5}}, "ground_state": {"method": "r²SCAN+rVV10", "program": "our DFT code", "energy_above_hull_meV_per_atom": 43, "magnetic_order": "none"}, "run_times": {"this_property": ["Our DFT code, r²SCAN+rVV10 single point with Bader charges (18 atoms, 96 k-points): 11 s on 16 vCPUs (AMD EPYC)."]}}